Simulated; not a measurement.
{"formula": "MgHf3Zr4N8", "space_group": "R-3m", "property": "band gap", "method": {"name": "HSE06, without phonons or spin–orbit coupling", "program": "dft", "known_error": "In our tests HSE06 closed several narrow gaps, of up to 0.3 eV, and an optical one of 0.75 eV. A zero can also be false where the real crystal has a lower symmetry."}, "notes": ["The calculation keeps the crystal's symmetry, so it could miss a gap that needs orbitals or charges to order, or atoms to pair."], "structure": {"cell": {"a": 6.406, "c": 15.786}, "sites": [["Mg", "3a", 0, 0, 0], ["Hf", "9e", 0.5, 0, 0], ["Zr", "3b", 0, 0, 0.5], ["Zr", "9d", 0.5, 0, 0.5], ["N", "6c", 0, 0, 0.2534], ["N", "18h", 0.167, 0.833, 0.5865]], "relaxed_in": "r²SCAN", "starting_structure": "a calculated one from the Alexandria database"}, "values": {"band_gap_eV": 0.0}, "ground_state": {"method": "r²SCAN", "program": "dft", "energy_above_hull_meV_per_atom": 36, "band_gap_eV": 0.0, "band_gap_with_spin_orbit_eV": 0.0, "magnetic_order": "none"}, "run_times": {"this_property": ["HSE06 single point with band energies (16 atoms, 108 k-points, bands at 7 k-points): 45 s on 16 vCPUs (AMD EPYC)."]}}